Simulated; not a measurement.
{"formula": "Ba3YRu2O9", "space_group": "P6_3/mmc", "property": "shifts of the vibrations at Γ with pressure", "method": {"name": "harmonic modes at Γ, from force constants by displacements in r²SCAN, in cells with 2% less and more volume, with the shape and atoms relaxed, in the same magnetic order", "program": "The DFT code, with our own scripts for the modes and their slopes", "known_error": "We haven't tested a magnet's slopes against measurement, but in 14 insulators without moments, half of 62 measured slopes, all under 10 cm⁻¹ per GPa, were met within 0.4."}, "notes": ["A Grüneisen parameter is −d ln ν/d ln V, and a slope is that times the frequency over the bulk modulus, both at zero pressure and 0 K.", "In our tests, two codes' Grüneisen parameters differed by up to 0.15 for lines above 170 cm⁻¹, and mostly by up to 0.4 for those from 90 to 150, and none under 90 was compared. For a line near 90 cm⁻¹ that pressure softens fast, they were −5.9 and −4.4.", "Polar modes are taken at their transverse frequencies.", "The remaining notes are on the crystal's structure and ground state.", "r²SCAN can choose the wrong magnetic order, or give one to a crystal that really has none."], "caution": "Some of these results are doubtful; see the notes after them.", "structure": {"cell": {"a": 5.911, "c": 14.463}, "sites": [["Ba", "2b", 0, 0, 0.25], ["Ba", "4f", "1/3", "2/3", 0.0982], ["Y", "2a", 0, 0, 0], ["Ru", "4f", "1/3", "2/3", 0.6617], ["O", "6h", 0.5111, 0.0222, 0.25], ["O", "12k", 0.1757, 0.3514, 0.5886]], "relaxed_in": "r²SCAN", "starting_structure": "a calculated one from the Materials Project"}, "values": {"highest_mode_slope_cm-1_per_GPa": 8.4, "highest_mode_gruneisen_parameter": 1.38, "least_gruneisen_parameter_of_modes_from_50_cm-1": 0.42, "modes": [{"frequency_cm-1": 51, "symmetry": "A2g", "allowed_in": "neither Raman nor infrared", "gruneisen_parameter": 3.0, "slope_cm-1_per_GPa": 1.2, "kinetic_energy_and_motion": "O 100%; turns Ru₂O₉ groups"}, {"frequency_cm-1": 57, "symmetry": "E2u", "allowed_in": "neither Raman nor infrared", "gruneisen_parameter": 1.9, "slope_cm-1_per_GPa": 0.8, "kinetic_energy_and_motion": "Ba 44%, O 24%, Ru 16%"}, {"frequency_cm-1": 62, "symmetry": "E2g", "allowed_in": "Raman", "gruneisen_parameter": 2.3, "slope_cm-1_per_GPa": 1.1, "kinetic_energy_and_motion": "Ba 80%"}, {"frequency_cm-1": 65, "symmetry": "B1g", "allowed_in": "neither Raman nor infrared", "gruneisen_parameter": 4.2, "slope_cm-1_per_GPa": 2.1, "kinetic_energy_and_motion": "Ba 98%"}, {"frequency_cm-1": 73, "symmetry": "E1g", "allowed_in": "Raman", "gruneisen_parameter": 1.2, "slope_cm-1_per_GPa": 0.7, "kinetic_energy_and_motion": "O 57%, Ba 26%, Ru 17%; turns Ru₂O₉ groups"}, {"frequency_cm-1": 73, "symmetry": "A2u", "allowed_in": "infrared", "gruneisen_parameter": 4.6, "slope_cm-1_per_GPa": 2.6, "kinetic_energy_and_motion": "Ba 73%"}, {"frequency_cm-1": 81, "symmetry": "A1g", "allowed_in": "Raman", "gruneisen_parameter": 3.3, "slope_cm-1_per_GPa": 2.0, "kinetic_energy_and_motion": "Ba 99%"}, {"frequency_cm-1": 87, "symmetry": "B2u", "allowed_in": "neither Raman nor infrared", "gruneisen_parameter": 2.5, "slope_cm-1_per_GPa": 1.7, "kinetic_energy_and_motion": "Ba 99%"}, {"frequency_cm-1": 93, "symmetry": "E1u", "allowed_in": "infrared", "gruneisen_parameter": 2.8, "slope_cm-1_per_GPa": 2.0, "kinetic_energy_and_motion": "Ba 93%"}, {"frequency_cm-1": 101, "symmetry": "E1g", "allowed_in": "Raman", "gruneisen_parameter": 3.1, "slope_cm-1_per_GPa": 2.4, "kinetic_energy_and_motion": "Ba 73%, O 23%"}, {"frequency_cm-1": 102, "symmetry": "E2g", "allowed_in": "Raman", "gruneisen_parameter": 2.7, "slope_cm-1_per_GPa": 2.1, "kinetic_energy_and_motion": "Ba 99%"}, {"frequency_cm-1": 105, "symmetry": "E2u", "allowed_in": "neither Raman nor infrared", "gruneisen_parameter": 3.6, "slope_cm-1_per_GPa": 2.9, "kinetic_energy_and_motion": "Ba 54%, O 30%"}, {"frequency_cm-1": 108, "symmetry": "B1g", "allowed_in": "neither Raman nor infrared", "gruneisen_parameter": 2.0, "slope_cm-1_per_GPa": 1.6, "kinetic_energy_and_motion": "Ba 100%"}, {"frequency_cm-1": 108, "symmetry": "A2u", "allowed_in": "infrared", "gruneisen_parameter": 2.6, "slope_cm-1_per_GPa": 2.1, "kinetic_energy_and_motion": "Ba 73%, Ru 17%"}, {"frequency_cm-1": 112, "symmetry": "E1u", "allowed_in": "infrared", "gruneisen_parameter": 3.6, "slope_cm-1_per_GPa": 3.1, "kinetic_energy_and_motion": "Ba 56%, O 21%, Ru 18%"}, {"frequency_cm-1": 114, "symmetry": "B1u", "allowed_in": "neither Raman nor infrared", "gruneisen_parameter": 1.5, "slope_cm-1_per_GPa": 1.3, "kinetic_energy_and_motion": "O 100%; turns Ru₂O₉ groups"}, {"frequency_cm-1": 126, "symmetry": "E2g", "allowed_in": "Raman", "gruneisen_parameter": 2.0, "slope_cm-1_per_GPa": 2.0, "kinetic_energy_and_motion": "O 59%, Ru 22%, Ba 19%"}, {"frequency_cm-1": 141, "symmetry": "B2g", "allowed_in": "neither Raman nor infrared", "gruneisen_parameter": 0.5, "slope_cm-1_per_GPa": 0.5, "kinetic_energy_and_motion": "O 100%; bends Ru₂O₉ groups"}, {"frequency_cm-1": 149, "symmetry": "B1g", "allowed_in": "neither Raman nor infrared", "gruneisen_parameter": 1.6, "slope_cm-1_per_GPa": 1.9, "kinetic_energy_and_motion": "Ru 73%, O 25%; shifts Ru₂O₉ groups"}, {"frequency_cm-1": 167, "symmetry": "E2g", "allowed_in": "Raman", "gruneisen_parameter": 1.1, "slope_cm-1_per_GPa": 1.5, "kinetic_energy_and_motion": "O 75%, Ru 24%; bends Ru₂O₉ groups"}, {"frequency_cm-1": 184, "symmetry": "B2u", "allowed_in": "neither Raman nor infrared", "gruneisen_parameter": 1.41, "slope_cm-1_per_GPa": 2.0, "kinetic_energy_and_motion": "Y 66%, O 20%"}, {"frequency_cm-1": 187, "symmetry": "E1u", "allowed_in": "infrared", "gruneisen_parameter": 1.06, "slope_cm-1_per_GPa": 1.5, "kinetic_energy_and_motion": "O 89%; bends Ru₂O₉ groups"}, {"frequency_cm-1": 188, "symmetry": "A1u", "allowed_in": "neither Raman nor infrared", "gruneisen_parameter": 0.65, "slope_cm-1_per_GPa": 0.9, "kinetic_energy_and_motion": "O 100%; bends Ru₂O₉ groups"}, {"frequency_cm-1": 220, "symmetry": "E2u", "allowed_in": "neither Raman nor infrared", "gruneisen_parameter": 1.04, "slope_cm-1_per_GPa": 1.8, "kinetic_energy_and_motion": "Y 65%, O 32%"}, {"frequency_cm-1": 231, "symmetry": "E1u", "allowed_in": "infrared", "gruneisen_parameter": 1.2, "slope_cm-1_per_GPa": 2.1, "kinetic_energy_and_motion": "Y 70%, O 25%"}, {"frequency_cm-1": 232, "symmetry": "A2u", "allowed_in": "infrared", "gruneisen_parameter": 1.68, "slope_cm-1_per_GPa": 3.0, "kinetic_energy_and_motion": "Y 80%"}, {"frequency_cm-1": 238, "symmetry": "A2g", "allowed_in": "neither Raman nor infrared", "gruneisen_parameter": 0.88, "slope_cm-1_per_GPa": 1.6, "kinetic_energy_and_motion": "O 100%; bends Ru₂O₉ groups"}, {"frequency_cm-1": 249, "symmetry": "B1u", "allowed_in": "neither Raman nor infrared", "gruneisen_parameter": 0.83, "slope_cm-1_per_GPa": 1.6, "kinetic_energy_and_motion": "O 100%; bends Ru₂O₉ groups"}, {"frequency_cm-1": 256, "symmetry": "E1g", "allowed_in": "Raman", "gruneisen_parameter": 0.67, "slope_cm-1_per_GPa": 1.3, "kinetic_energy_and_motion": "Ru 65%, O 35%; bends Ru₂O₉ groups"}, {"frequency_cm-1": 257, "symmetry": "E2u", "allowed_in": "neither Raman nor infrared", "gruneisen_parameter": 1.0, "slope_cm-1_per_GPa": 2.0, "kinetic_energy_and_motion": "O 83%; bends Ru₂O₉ groups"}, {"frequency_cm-1": 281, "symmetry": "E1u", "allowed_in": "infrared", "gruneisen_parameter": 0.69, "slope_cm-1_per_GPa": 1.5, "kinetic_energy_and_motion": "O 86%; bends Ru₂O₉ groups"}, {"frequency_cm-1": 286, "symmetry": "A1g", "allowed_in": "Raman", "gruneisen_parameter": 1.15, "slope_cm-1_per_GPa": 2.5, "kinetic_energy_and_motion": "Ru 54%, O 46%; bends Ru₂O₉ groups"}, {"frequency_cm-1": 289, "symmetry": "E2u", "allowed_in": "neither Raman nor infrared", "gruneisen_parameter": 0.93, "slope_cm-1_per_GPa": 2.1, "kinetic_energy_and_motion": "Ru 55%, O 36%; bends Ru₂O₉ groups"}, {"frequency_cm-1": 317, "symmetry": "B2u", "allowed_in": "neither Raman nor infrared", "gruneisen_parameter": 0.94, "slope_cm-1_per_GPa": 2.3, "kinetic_energy_and_motion": "Ru 41%, Y 32%, O 27%; bends Ru₂O₉ groups"}, {"frequency_cm-1": 319, "symmetry": "E2g", "allowed_in": "Raman", "gruneisen_parameter": 0.57, "slope_cm-1_per_GPa": 1.4, "kinetic_energy_and_motion": "O 88%; bends Ru₂O₉ groups"}, {"frequency_cm-1": 325, "symmetry": "A2u", "allowed_in": "infrared", "gruneisen_parameter": 0.53, "slope_cm-1_per_GPa": 1.3, "kinetic_energy_and_motion": "O 70%, Ru 29%; bends Ru₂O₉ groups"}, {"frequency_cm-1": 326, "symmetry": "E1g", "allowed_in": "Raman", "gruneisen_parameter": 0.63, "slope_cm-1_per_GPa": 1.6, "kinetic_energy_and_motion": "O 90%; bends Ru₂O₉ groups"}, {"frequency_cm-1": 349, "symmetry": "E2g", "allowed_in": "Raman", "gruneisen_parameter": 0.42, "slope_cm-1_per_GPa": 1.1, "kinetic_energy_and_motion": "O 91%; bends Ru₂O₉ groups"}, {"frequency_cm-1": 351, "symmetry": "E1u", "allowed_in": "infrared", "gruneisen_parameter": 0.46, "slope_cm-1_per_GPa": 1.2, "kinetic_energy_and_motion": "O 84%; bends Ru₂O₉ groups"}, {"frequency_cm-1": 357, "symmetry": "B1g", "allowed_in": "neither Raman nor infrared", "gruneisen_parameter": 0.49, "slope_cm-1_per_GPa": 1.3, "kinetic_energy_and_motion": "O 92%; bends Ru₂O₉ groups"}, {"frequency_cm-1": 393, "symmetry": "B2u", "allowed_in": "neither Raman nor infrared", "gruneisen_parameter": 0.64, "slope_cm-1_per_GPa": 1.9, "kinetic_energy_and_motion": "O 69%, Ru 31%; bends Ru₂O₉ groups"}, {"frequency_cm-1": 400, "symmetry": "E2u", "allowed_in": "neither Raman nor infrared", "gruneisen_parameter": 0.97, "slope_cm-1_per_GPa": 3.0, "kinetic_energy_and_motion": "O 100%; stretches Ru–O antisymmetrically"}, {"frequency_cm-1": 400, "symmetry": "E1g", "allowed_in": "Raman", "gruneisen_parameter": 1.0, "slope_cm-1_per_GPa": 3.1, "kinetic_energy_and_motion": "O 100%; stretches Ru–O antisymmetrically"}, {"frequency_cm-1": 401, "symmetry": "A1g", "allowed_in": "Raman", "gruneisen_parameter": 0.63, "slope_cm-1_per_GPa": 1.9, "kinetic_energy_and_motion": "O 64%, Ru 36%; bends Ru₂O₉ groups"}, {"frequency_cm-1": 464, "symmetry": "A2u", "allowed_in": "infrared", "gruneisen_parameter": 1.0, "slope_cm-1_per_GPa": 3.5, "kinetic_energy_and_motion": "O 83%, Ru 16%; stretches Ru–O"}, {"frequency_cm-1": 502, "symmetry": "B1g", "allowed_in": "neither Raman nor infrared", "gruneisen_parameter": 1.03, "slope_cm-1_per_GPa": 4.0, "kinetic_energy_and_motion": "O 85%; stretches Ru–O"}, {"frequency_cm-1": 520, "symmetry": "E1u", "allowed_in": "infrared", "gruneisen_parameter": 0.78, "slope_cm-1_per_GPa": 3.1, "kinetic_energy_and_motion": "O 82%, Ru 18%; stretches Ru–O"}, {"frequency_cm-1": 520, "symmetry": "E2g", "allowed_in": "Raman", "gruneisen_parameter": 0.76, "slope_cm-1_per_GPa": 3.0, "kinetic_energy_and_motion": "O 83%, Ru 17%; stretches Ru–O"}, {"frequency_cm-1": 584, "symmetry": "E2u", "allowed_in": "neither Raman nor infrared", "gruneisen_parameter": 2.21, "slope_cm-1_per_GPa": 9.9, "kinetic_energy_and_motion": "O 95%; stretches Ru–O antisymmetrically"}, {"frequency_cm-1": 593, "symmetry": "B2u", "allowed_in": "neither Raman nor infrared", "gruneisen_parameter": 0.75, "slope_cm-1_per_GPa": 3.4, "kinetic_energy_and_motion": "O 91%; stretches Ru–O symmetrically"}, {"frequency_cm-1": 594, "symmetry": "E1g", "allowed_in": "Raman", "gruneisen_parameter": 2.3, "slope_cm-1_per_GPa": 10.5, "kinetic_energy_and_motion": "O 95%; stretches Ru–O antisymmetrically"}, {"frequency_cm-1": 594, "symmetry": "A1g", "allowed_in": "Raman", "gruneisen_parameter": 0.71, "slope_cm-1_per_GPa": 3.2, "kinetic_energy_and_motion": "O 94%; stretches Ru–O symmetrically"}, {"frequency_cm-1": 603, "symmetry": "E1u", "allowed_in": "infrared", "gruneisen_parameter": 2.03, "slope_cm-1_per_GPa": 9.4, "kinetic_energy_and_motion": "O 95%; stretches Ru–O antisymmetrically"}, {"frequency_cm-1": 612, "symmetry": "E2g", "allowed_in": "Raman", "gruneisen_parameter": 2.11, "slope_cm-1_per_GPa": 9.9, "kinetic_energy_and_motion": "O 95%; stretches Ru–O antisymmetrically"}, {"frequency_cm-1": 634, "symmetry": "A2u", "allowed_in": "infrared", "gruneisen_parameter": 1.94, "slope_cm-1_per_GPa": 9.4, "kinetic_energy_and_motion": "O 98%; stretches Ru–O symmetrically"}, {"frequency_cm-1": 729, "symmetry": "B2u", "allowed_in": "neither Raman nor infrared", "gruneisen_parameter": 1.3, "slope_cm-1_per_GPa": 7.2, "kinetic_energy_and_motion": "O 93%; stretches Ru–O symmetrically"}, {"frequency_cm-1": 785, "symmetry": "B1g", "allowed_in": "neither Raman nor infrared", "gruneisen_parameter": 1.4, "slope_cm-1_per_GPa": 8.4, "kinetic_energy_and_motion": "O 95%; stretches Ru–O symmetrically"}, {"frequency_cm-1": 792, "symmetry": "A1g", "allowed_in": "Raman", "gruneisen_parameter": 1.38, "slope_cm-1_per_GPa": 8.4, "kinetic_energy_and_motion": "O 95%; stretches Ru–O symmetrically"}], "bulk_modulus_GPa": 130, "percent_change_of_axes_for_1_percent_of_volume": {"a": 0.35, "c": 0.3}}, "ground_state": {"method": "r²SCAN", "program": "dft", "energy_above_hull_meV_per_atom": 0, "magnetic_order": "antiferromagnetic"}, "notes_on_the_results": {"notes": ["Those differ slightly, which adds to the error of any difference between the runs, and can by itself fail a check.", "A separate calculation of its harmonic spectrum, by frozen waves, found no imaginary mode at its own wavevectors.", "The remaining notes are on the crystal's structure and ground state.", "Without a U, the gap in r²SCAN of a compound with moments on an open d shell can be several times too narrow.", "The ground state leaves out spin–orbit coupling, which is strong on Ru, and can change or remove the moments, and with them the order and any gap."]}, "run_times": {"this_property": ["r²SCAN relaxation in a fixed cell, 5 runs (30 atoms, 147 k-points, spin-polarised): from 26 s (1 step) to 93 s (5 steps) on 16 vCPUs, summing to 4.6 min.", "r²SCAN finite-difference Γ-point phonons with their ground state (30 atoms, 81 k-points, spin-polarised): 13 min on 16 vCPUs (AMD EPYC).", "r²SCAN finite-difference Γ-point phonons with their ground state, 3 runs (30 atoms, 324 k-points, spin-polarised): 88 min to 1.8 h each on 16 vCPUs (AMD EPYC), summing to 4.8 h.", "Together these used 82 vCPU-hours."]}}